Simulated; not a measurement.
{"formula": "CsTl2PaBr8", "space_group": "P2/m", "property": "effective masses", "method": {"name": "r²SCAN+rVV10 without spin–orbit coupling or phonons, as the bare bands' conductivity masses, averaged over each edge's carriers at 300 K", "program": "The DFT code and BoltzTraP2 26.3.1"}, "notes": ["A carrier's mass is the harmonic mean over directions.", "The distance to the next band is the least at one k-point, among the states within 0.1 eV of the edge.", "A density-of-states mass gives the effective density of states at 300 K, and can lie under the conductivity mass where a band isn't parabolic.", "Values are capped at 50 mₑ. A heavier mass is only rough, and the interpolation's noise can make it far too light.", "In reality an actinide's 5f bands are much changed by spin–orbit coupling and by correlation, which are left out, so the figures for any edge that is made of them are only a rough guide.", "Coordinates of k are in the reciprocal axes of the conventional cell.", "The remaining notes are on the crystal's structure and ground state.", "Few compounds of Pa have been made, so a missing competing phase is likelier than usual.", "Where empty 5f levels set the gap, that in r²SCAN+rVV10 can be far narrower than a hybrid functional's, and we haven't tested it against measurement.", "With spin–orbit coupling a gap in r²SCAN+rVV10 is usually too narrow, so it needn't be nearer the real one than the gap without."], "caution": "Some of these results are doubtful; see the notes after them.", "values": {"electron_mass_mₑ": "over 50", "electron_masses_by_direction_mₑ": {"at 4° from a": "over 50", "at 4° from the normal to the ab plane": "over 50", "along b": "over 50"}, "electron_density_of_states_mass_mₑ": 24, "effective_density_of_conduction_states_at_300_K_per_cm3": 3e+21, "conduction_bottom_at": "zone-boundary point k = (0.5, 0, −0.5)", "distance_to_the_next_conduction_band_eV": 0.17, "hole_mass_mₑ": 4.2, "hole_masses_by_direction_mₑ": {"along b": 2.6, "at 19° from the normal to the ab plane": 3.6, "at 19° from a": 18}, "hole_density_of_states_mass_mₑ": 6.3, "effective_density_of_valence_states_at_300_K_per_cm3": 4e+20, "valence_top_at": "near k = (0.19, 0, −0.26)", "distance_to_the_next_valence_band_eV": 0.22}, "structure": {"cell": {"a": 6.29, "b": 10.359, "c": 7.573, "beta": 111.76}, "sites": [["Cs", "1a", 0, 0, 0], ["Tl", "2l", 0.5, 0.2198, 0.5], ["Pa", "1b", 0, 0.5, 0], ["Br", "2m", 0.6188, 0, 0.2861], ["Br", "2n", 0.4447, 0.5, 0.2261], ["Br", "4o", 0.0594, 0.31, 0.7732]], "relaxed_in": "r²SCAN+rVV10", "starting_structure": "a calculated one from the Alexandria database"}, "ground_state": {"method": "r²SCAN+rVV10", "program": "dft", "energy_above_hull_meV_per_atom": 82, "magnetic_order": "none"}, "notes_on_the_results": {"notes": ["Electrons, whose edge lies at the zone-boundary point k = (0.5, 0, −0.5): 240 mₑ at 4° from a, 1900 at 4° from the normal to the ab plane and 37000 along b, with a harmonic mean of 630. Their density-of-states mass, with all bands and valleys, is 24.1 mₑ. At the edge's own wavevector, the next band lies 0.27 eV higher. Among the states within 0.1 eV of the edge, that vertical distance falls to about 0.17 eV.", "HSE06 puts the valence top at Γ, so the holes' masses may differ from these.", "With spin–orbit coupling the valence top is at Γ, so the holes' masses may differ from these.", "The remaining notes are on the crystal's structure and ground state.", "The crystal's relaxation moved far from the starting structure."], "on_the_method": {"known_error": "We have no test on bands as narrow as its electrons' and holes', whose masses depend strongly on the functional, and whose real carriers often hop as small polarons."}}, "run_times": {"this_property": ["r²SCAN+rVV10 single point with band energies, 5 runs (12 atoms, 24 k-points): from 4 s (bands at 42 k-points) to 34 s (bands at 320 k-points) on 16 vCPUs, summing to 88 s.", "r²SCAN+rVV10 single point with band energies (12 atoms, 24 k-points, bands at 1 k-point): 20 s on 4 vCPUs (Intel Xeon).", "BoltzTraP2, band interpolation and Boltzmann transport (12 atoms, 6 bands, 343 irreducible k-points): 3 s on 4 vCPUs (Intel Xeon).", "Together these used 25 vCPU-minutes."]}}